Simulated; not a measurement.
{"formula": "C13H9F4I2NOS", "space_group": "P2_1", "property": "orbital make-up of the electronic states", "method": {"name": "r²SCAN+rVV10, with Löwdin's projections of the states", "program": "our DFT code", "known_error": "In our tests on 61 crystals, our DFT code and VASP agreed within 0.05 eV on a centre and 1 point on a share nine times in ten, but another choice of orbitals often changes a share by 10 to 60% of itself, and typically moves a centre by 0.1 eV, or by 0.3 for an early metal's d and 0.7 for a metal's p."}, "notes": ["Our DFT code projects the states on free atoms' orbitals, made orthogonal by Löwdin's method, and our own script averages over energy, so counts and shares are approximate.", "A shell's centre is the mean energy of the middle 80% of its filled states, over all its element's atoms, and its marks are the means around their 10% and 90% points. Its count includes its share of the bonds, so a formally empty shell has one too.", "What a shell has below the lowest energy that is counted, as in the 2s bands of N, O and F, is left out, so its count can be short.", "Energies are from the valence-band top, and states are counted down to −12 eV. A shell may have gaps between its marks, so its centre is a mean and needn't be a level. Weight in a distant band can pull a mark far out, and the centre too.", "The shares of the highest filled and the lowest empty state are means over any states that are degenerate with them. Those within 0.3 eV can differ, since a flatter band nearby can outweigh that state.", "The rest of the states lies in shells that aren't named, such as most elements' outer s, or in no orbital, as between the atoms.", "These states are calculated without spin–orbit coupling, which would split I 5p.", "The remaining notes are on the crystal's structure and ground state.", "In a crystal of molecules, the gap in r²SCAN+rVV10 was typically 35 to 45% narrower than by G₀W₀ in our tests."], "values": {"filled_shells": {"C 2p": {"electrons_per_atom": 2.7, "centre_eV": -4.99, "lower_mark_eV": -9.8, "upper_mark_eV": -0.9}, "H 1s": {"electrons_per_atom": 0.6, "centre_eV": -5.6, "lower_mark_eV": -9.8, "upper_mark_eV": -2.8}, "O 2p": {"electrons_per_atom": 4.8, "centre_eV": -3.12, "lower_mark_eV": -6.8, "upper_mark_eV": -0.6}, "N 2p": {"electrons_per_atom": 4.2, "centre_eV": -4.83, "lower_mark_eV": -8.8, "upper_mark_eV": -1.2}, "S 3p": {"electrons_per_atom": 2.6, "centre_eV": -4.97, "lower_mark_eV": -8.1, "upper_mark_eV": -0.5}, "I 5p": {"electrons_per_atom": 4.8, "centre_eV": -1.84, "lower_mark_eV": -4.9, "upper_mark_eV": -0.5}, "F 2p": {"electrons_per_atom": 5.2, "centre_eV": -6.52, "lower_mark_eV": -9.7, "upper_mark_eV": -3.7}}, "shares_within_0.3_eV_of_the_valence_band_top_percent": {"C 2p": 36, "I 5p": 26, "O 2p": 15, "S 3p": 11, "N 2p": 3, "F 2p": 2, "H 1s": 1, "the rest": 6}, "shares_within_0.3_eV_of_the_conduction_band_bottom_percent": {"I 5p": 38, "C 2p": 25, "F 2p": 7, "H 1s": 1, "the rest": 29}, "shares_of_the_highest_filled_state_percent": {"C 2p": 33, "O 2p": 22, "S 3p": 15, "I 5p": 13, "N 2p": 4, "H 1s": 2, "F 2p": 1, "the rest": 9}, "shares_of_the_lowest_empty_state_percent": {"I 5p": 30, "C 2p": 28, "F 2p": 7, "H 1s": 2, "the rest": 32}}, "structure": {"cell": {"a": 8.756, "b": 6.045, "c": 15.407, "beta": 103.44}, "sites": [["C", "2a", 0.012, 0, 0.3308], ["C", "2a", 0.0315, 0.6514, 0.7387], ["C", "2a", 0.0604, 0.294, 0.6739], ["C", "2a", 0.15, 0.5963, 0.8123], ["C", "2a", 0.1791, 0.2418, 0.748], ["C", "2a", 0.2253, 0.3911, 0.8184], ["C", "2a", 0.2502, 0.7492, 0.1693], ["C", "2a", 0.3018, 0.9505, 0.1438], ["C", "2a", 0.3089, 0.6794, 0.2565], ["C", "2a", 0.3487, 0.3303, 0.8998], ["C", "2a", 0.4072, 0.0798, 0.2037], ["C", "2a", 0.4145, 0.809, 0.3162], ["C", "2a", 0.4649, 0.0118, 0.2911], ["H", "2a", 0.0243, 0.312, 0.2656], ["H", "2a", 0.0258, 0.1769, 0.6198], ["H", "2a", 0.0337, 0.343, 0.4636], ["H", "2a", 0.1856, 0.7157, 0.8658], ["H", "2a", 0.2291, 0.3928, 0.4789], ["H", "2a", 0.2372, 0.0823, 0.7507], ["H", "2a", 0.2939, 0.2667, 0.9516], ["H", "2a", 0.4185, 0.4738, 0.9282], ["H", "2a", 0.4268, 0.202, 0.8852], ["O", "2a", 0.1431, 0.9031, 0.4954], ["N", "2a", 0.1337, 0.3152, 0.4408], ["S", "2a", 0.1732, 0.0558, 0.4235], ["I", "2a", 0.0933, 0.5572, 0.0783], ["I", "2a", 0.3766, 0.7027, 0.6175], ["F", "2a", 0.2541, 0.0195, 0.0593], ["F", "2a", 0.2642, 0.4865, 0.2844], ["F", "2a", 0.4555, 0.2699, 0.1743], ["F", "2a", 0.4655, 0.7355, 0.3996]], "relaxed_in": "r²SCAN+rVV10", "starting_structure": "a measured one from the Crystallography Open Database"}, "ground_state": {"method": "r²SCAN+rVV10", "program": "our DFT code", "energy_above_hull_meV_per_atom": 360, "magnetic_order": "none"}, "run_times": {"this_property": ["Our DFT code, r²SCAN+rVV10 single point with density of states (62 atoms, 36 k-points, 252-point k-mesh for the density of states): 9.6 min on 16 vCPUs (Intel Xeon)."]}}